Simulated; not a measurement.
{"formula": "Ti2V4Ga3C3", "space_group": "C2/c", "property": "plasma frequency and Fermi velocity", "method": {"name": "r²SCAN", "program": "The DFT code and BoltzTraP2 26.3.1", "known_error": "In our tests on 28 metals, its plasma frequencies missed the measured ones by 13% in the median and were mostly too high, most of all in the magnets Fe and FeSn, at 1.7 and 2.6 times the measured."}, "notes": ["BoltzTraP2 interpolated the bands from 4016 irreducible k-points. The sums over the Fermi surface are at 300 K, without spin–orbit coupling. The plasma frequency is Drude's, unscreened. All electrons are taken to have one mean free path λ, which isn't calculated. Correlations that make electrons heavier are left out."], "structure": {"cell": {"a": 8.862, "b": 5.118, "c": 13.322, "beta": 102.91}, "sites": [["Ti", "8f", 0.0497, 0.0818, 0.9053], ["V", "8f", 0.1109, 0.4126, 0.0828], ["V", "8f", 0.2243, 0.4186, 0.4172], ["Ga", "4e", 0, 0.55, 0.25], ["Ga", "8f", 0.1839, 0.0998, 0.2511], ["C", "4c", 0.25, 0.25, 0], ["C", "8f", 0.0846, 0.2535, 0.5]], "relaxed_in": "r²SCAN", "starting_structure": "a calculated one from the Open Quantum Materials Database"}, "values": {"plasma_frequency_eV": 2.68, "rms_fermi_velocity_1e5_m_per_s": 2.77, "resistivity_times_mean_free_path_1e-16_ohm_m2": 21.3, "lowest_plasma_frequency_eV": 1.82, "highest_plasma_frequency_eV": 3.03, "resistivity_times_mean_free_path_along_best_axis_1e-16_ohm_m2": 17.1, "resistivity_times_mean_free_path_along_worst_axis_1e-16_ohm_m2": 40.0}, "ground_state": {"method": "r²SCAN", "program": "dft", "energy_above_hull_meV_per_atom": 0, "magnetic_order": "none"}, "notes_on_the_results": {"notes": ["The plasma frequency is 3.03 eV at 2° from a, 3.00 along b and 1.82 at 2° from the normal to the ab plane, with a root mean square of 2.68. On their own k-mesh, these sums have 0.44 states per eV and atom at the Fermi level.", "The resistivity times λ is 17.1 × 10⁻¹⁶ Ω m² along a, 17.3 along b and 40.0 normal to the ab plane, with a harmonic mean of 21.3."]}, "run_times": {"this_property": ["r²SCAN single point with band energies, 14 runs (24 atoms, 160 k-points): from 21 s (bands at 70 k-points) to 1.9 min (bands at 804 k-points) on 16 vCPUs (AMD EPYC), summing to 17 min.", "BoltzTraP2, band interpolation and Boltzmann transport, 4 runs (24 atoms, 11 bands): from 3 s (70 irreducible k-points) to 9 s (1,408 irreducible k-points) on 4 vCPUs (Intel Xeon), summing to 19 s.", "BoltzTraP2, band interpolation and Boltzmann transport (24 atoms, 11 bands, 4,016 irreducible k-points): 39 s on 32 vCPUs (Intel Xeon).", "Together these used 5.0 vCPU-hours."]}}